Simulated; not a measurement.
{"formula": "ScHf3Ga12", "space_group": "P4mm", "property": "plasma frequency and Fermi velocity", "method": {"name": "r²SCAN", "program": "The DFT code and BoltzTraP2 26.3.1", "known_error": "In our tests on 28 metals, its plasma frequencies missed the measured ones by 13% in the median and were mostly too high, most of all in the magnets Fe and FeSn, at 1.7 and 2.6 times the measured."}, "notes": ["BoltzTraP2 interpolated the bands from 220 irreducible k-points. The sums over the Fermi surface are at 300 K, without spin–orbit coupling. The plasma frequency is Drude's, unscreened. All electrons are taken to have one mean free path λ, which isn't calculated. Correlations that make electrons heavier are left out."], "values": {"plasma_frequency_eV": 4.75, "rms_fermi_velocity_1e5_m_per_s": 8.45, "resistivity_times_mean_free_path_1e-16_ohm_m2": 19.6, "lowest_plasma_frequency_eV": 3.63, "highest_plasma_frequency_eV": 5.22, "resistivity_times_mean_free_path_along_best_axis_1e-16_ohm_m2": 16.2, "resistivity_times_mean_free_path_along_worst_axis_1e-16_ohm_m2": 34.0}, "structure": {"cell": {"a": 3.936, "c": 17.323}, "sites": [["Sc", "1a", 0, 0, 0], ["Hf", "1a", 0, 0, 0.2383], ["Hf", "1b", 0.5, 0.5, 0.5004], ["Hf", "1b", 0.5, 0.5, 0.7357], ["Ga", "1a", 0, 0, 0.4958], ["Ga", "1a", 0, 0, 0.7463], ["Ga", "1b", 0.5, 0.5, 0.2409], ["Ga", "1b", 0.5, 0.5, 0.9978], ["Ga", "2c", 0.5, 0, 0.1186], ["Ga", "2c", 0.5, 0, 0.3685], ["Ga", "2c", 0.5, 0, 0.6188], ["Ga", "2c", 0.5, 0, 0.8695]], "relaxed_in": "r²SCAN", "starting_structure": "a calculated one from the Materials Project"}, "ground_state": {"method": "r²SCAN", "program": "dft", "energy_above_hull_meV_per_atom": 4, "magnetic_order": "none"}, "notes_on_the_results": {"notes": ["The plasma frequency is 5.22 eV in the ab plane and 3.63 along c, with a root mean square of 4.75. On their own k-mesh, these sums have 0.20 states per eV and atom at the Fermi level.", "The resistivity times λ is 16.2 × 10⁻¹⁶ Ω m² in the ab plane and 34.0 along c, with a harmonic mean of 19.6."]}, "run_times": {"this_property": ["r²SCAN single point with band energies, 5 runs (16 atoms, 196 k-points): from 16 s (bands at 44 k-points) to 75 s (bands at 320 k-points) on 16 vCPUs (AMD EPYC), summing to 3.5 min.", "BoltzTraP2, band interpolation and Boltzmann transport, 3 runs (16 atoms, 7 bands): from 8 s (44 irreducible k-points) to 9 s (220 irreducible k-points) on 4 vCPUs (Intel Xeon), summing to 25 s.", "Together these used 57 vCPU-minutes."]}}